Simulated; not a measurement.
{"formula": "FeRh4Ir4", "space_group": "I4/mmm", "property": "optical response and colour of a metal", "method": {"name": "r²SCAN", "program": "dft", "known_error": "In our tests on 21 metals, its reflectance near 633 nm missed the measured one by 4 percentage points in the median, but by 19 to 28 in copper, TiN and AuAl₂, and in an earlier test by 38 in VN."}, "notes": ["The spectrum is that of independent particles, without local fields or spin–orbit coupling. The free electrons' damping isn't calculated, but taken as 0.1 eV. The transitions between bands are smeared by 0.1 eV, and their lifetimes, which would smooth peaks and dips, are left out.", "A reflectance is a flat surface's at normal incidence, and the colour is that of its mirror reflection in daylight. They and ε are means over polarisations. The film is free-standing and has that mean ε, and the sunlight is AM1.5G. The sphere is far smaller than the wavelength, and a value for a range is a mean over photon energy.", "These are the figures of the magnetic order that is given, and can change much with that order. The plasma energy and colour can be far off if the moments are false.", "The lowest plasmon is taken as the first energy at which ε₁ rises through zero with an ε₂ under 2, or under 5 if that zero is sharp.", "The remaining notes are on the crystal's structure and ground state.", "r²SCAN puts the magnetic metals Cr, Fe and Co too low in energy beside many of their compounds, so one that has been made can seem unstable, most of all where that element is among its competing phases.", "r²SCAN can give a metal moments that are too large, or that the real one lacks, and can choose the wrong order."], "values": {"unscreened_plasma_energy_of_free_electrons_eV": 5.16, "least_unscreened_plasma_energy_over_polarisations_eV": 4.81, "polarisation_of_plasmon_and_onset": "along c", "lowest_plasmon_eV": null, "interband_onset_eV": null, "reflectance_percent": {"450 nm": 75, "550 nm": 77, "633 nm": 78, "650 nm": 78}, "permittivity_at_633_nm": {"ε1": -31, "ε2": 40}, "interband_ε2": {"0.5 eV": 253, "0.75 eV": 135, "1 eV": 100, "1.25 eV": 82, "1.5 eV": 58, "2 eV": 38, "3 eV": 17, "5 eV": 5.3}, "plasmonic_quality_−ε1/ε2_at_633_nm": 0.77, "colour_CIELAB": {"L*": 90, "a*": 0, "b*": 2, "C*": 2}, "sunlight_absorbed_by_an_opaque_piece_percent": 21, "daylight_through_a_10_nm_film_percent": 9, "width_of_hyperbolic_range_eV": 0.0, "absorption_of_a_small_sphere_in_water_um2_per_um3": {"400 to 700 nm": 6.8, "700 to 1350 nm": 1.6}, "mean_interband_ε2_from_800_to_2500_nm": 113}, "structure": {"cell": {"a": 8.077, "c": 3.799}, "sites": [["Fe", "2a", 0, 0, 0], ["Rh", "8i", 0.3298, 0, 0], ["Ir", "8h", 0.3347, 0.3347, 0]], "relaxed_in": "r²SCAN", "starting_structure": "a calculated one from the Alexandria database"}, "ground_state": {"method": "r²SCAN", "program": "dft", "energy_above_hull_meV_per_atom": 23, "magnetic_order": "ferromagnetic"}, "notes_on_the_results": {"notes": ["The free electrons' plasma energy is 5.16 eV (4.8 across c and 5.8 along c). The plasmon is given for light polarised along c, where the crystal conducts best. That polarisation's ε₁ first rises through zero at 8.90 eV, but with an ε₂ of 2.4 that is too damped to count as a plasmon. With such a loss a zero counts only if its width is under a fifth of its energy, and this one's width is 4.29 eV. That polarisation has no plasmon up to 24 eV.", "For light polarised along c, the ε₂ of the transitions between bands is already over 1 at 0.3 eV, the lowest energy that is looked at, so no onset is given.", "The absorption of a small sphere of it in water has no strong, clear peak between 0.5 and 5 eV, but rises to 62 μm² per μm³ by 5 eV. The sphere's plasmon needs ε₁ near −3.5 and a small ε₂."]}, "run_times": {"this_property": ["r²SCAN single point with independent-particle optics (9 atoms, 648 k-points, 164 bands, k·p interpolation between the k-points, spin-polarised): 4.3 min on 4 vCPUs (AMD EPYC)."]}}